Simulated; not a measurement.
{"subject": "A step of wet etching: the Si–O bond of Si(OH)₃–OSi(NH₂)₃, attacked in water by F⁻, with 3 further water molecules", "context": "The cluster is a free molecule that stands for one site of silicon oxynitride, with no lattice to hold it. The etchant is met in ammonium fluoride and buffered HF. Clusters and etchants are crossed systematically, so this needn't be a workable etch, and one step's rate isn't a film's etch rate.", "cluster_smiles": "N[Si](N)(N)[O:2][Si:1](O)(O)O", "etchant_smiles": "[F-:3]", "numbered_atoms": "1 is the centre, 2 leaves it, and 3 or an atom like it attacks. Protons on N, O, S and halogens are free to move, so the names are of the starting forms.", "total_charge": -1, "method": {"search": "A learned potential (OrbMol-v2), with a correction for the solvent that we fitted to DFT, searched at random for the complexes, intermediates and saddles, with protons passing directly or by way of the other molecules. It kept only paths on which the named etchant breaks the named bond, though a water may bind the centre too, and which leave the cluster's other bonds whole. So an attack by another of the molecules, on another bond or on a capping group may be faster. Most of that search ran on a quicker network that we taught to copy the potential, which then refined the lowest. All structures are closed shells, so no path by way of radicals, or of the solid's own electrons and holes, was searched.", "structures_and_vibrations": "B3LYP-D4 in PySCF, in a C-PCM continuum of water with SMD's radii (but at least 2 Å for metals), then converged the lowest candidates, followed each saddle downhill to both its ends by relaxations in short steps, and gave the vibrations, by differences of its forces. Its basis is def2-SVP on H to F, and def2-TZVP on heavier atoms without the main groups' f functions, with diffuse functions on N, chalcogens and halogens. Every structure, vibration and energy here is from DFT or beyond. ", "energies": "Final energies are single points by PySCF, in the def2-TZVPD basis with density fitting, in SMD's continuum of water at 25 °C, with SMD18's radii for Br and I and at least 2 Å for each metal. Elements past Kr have def2's scalar-relativistic core potentials, and there is no other relativity, no spin–orbit coupling and no counterpoise correction. The second continuum is C-PCM, with 1.2 times the van der Waals radii (1.32 Å for H, and at least 2.4 Å for metals) and no surface tensions. The values in a vacuum are on the same structures. There most ions with two or more negative charges don't bind their last electrons, which only the basis holds in. CCSD(T) is a composite estimate of its basis limit in a vacuum, with ωB97M-V's solvation energy added: Hartree–Fock in quadruple zeta, MP2's correlation extrapolated from triple and quadruple zeta (both by PySCF), and Psi4's DLPNO-CCSD(T) less its local MP2 in triple zeta, with its normal cut-offs, but for a tight one on pairs and looser ones on triples. The bases are jun-cc-pV(n+d)Z for H, B to F and Al to Cl, cc-pwCVnZ for the d block, and aug-cc-pwCVnZ less its highest diffuse shell for the heavier p block, with core potentials from Cu on. The d block's outer cores and the heavier p block's d shells are correlated, and other cores are frozen. On 14 small reactions of ours, the local approximation was 0.014 eV (0.6% of their mean size) from canonical CCSD(T) on average, and at most 0.04 eV (3%), and bound every complex a little too weakly.", "charges_and_bond_orders": "Charges, Wiberg's bond orders (both in intrinsic atomic orbitals) and frontier levels are ωB97M-V's in SMD. Atoms are numbered by their lines in that point's own structure, and angles are in degrees.", "free_energies": "A free energy adds to each method's energy the zero-point and thermal terms of a rigid rotor and harmonic oscillator, with Grimme's free-rotor entropy for soft modes, at 1 mol/L. Each state is the lowest arrangement that was found for it, with no symmetry number or entropy of conformers, so values are for one bond. Changes of conformer and of hydrogen bonds, the moves of protons away from an intermediate's centre or within the reactants' and products' complexes, and a metal's uptake of water are all taken to be fast.", "barriers_and_rates": "The barrier is the largest rise in free energy along the path, from the separate reactants, their complex, or any intermediate that is reached before that rise's top. B3LYP-D4, with estimated thermal terms, judges which minima off the path are so reached. But where such a minimum seemed deep enough to raise the barrier, and its way in lay within about 30 kJ/mol of that top, ωB97M-V at 25 °C settles it for all methods. Every method's barrier is along the path that is lowest by ωB97M-V, which needn't be its own lowest. Rates are Eyring's, with no tunnelling or recrossing. The continuum is that of pure water at 25 °C at every temperature, which is a rough stand-in for a hot or concentrated bath, and its own entropy is counted in the energy. Bringing molecules together costs a gas's entropy here, so a barrier from the separate reactants probably grows too fast with temperature, by roughly 15 kJ/mol in 100 K, and these rates give no reliable activation energy."}, "known_errors": "These calculations missed their check against measurements, in every method. On 31 measured rates of molecules in water, ωB97M-V's barriers are 13 kJ/mol (17%) off on average, which is over a hundredfold in rate. It orders 49 of 53 clearly different pairs of molecules' rates rightly, but its differences are about as far off as the measured ones are large. Against 19 etch rates of Si, Ge and their compounds, each taken as one site's barrier, it's 27 kJ/mol (30%) off, and orders only 16 of 21 clear pairs rightly, so it doesn't predict selectivities. Its 22 activation energies are 30 kJ/mol (51%) too low on average. No molecule tested an oxidation, fluoride's attack on Si, or any bond of Si or Ge but Si–O, and nothing tested HfO₂, ZrO₂, a low-k film or any III–V compound but AlN. For Si–O bonds, ωB97M-V's barriers are 13 kJ/mol (19%) too high on average for four methylsiloxanes with H₃O⁺ and OH⁻, but 30 (30%) too low against six etch rates of silica. In our own tests, three new searches in place of the one, with an earlier and less thorough way of following them up, moved 102 barriers by 4 kJ/mol (6%) on average, 13 of them by over 10, and by at most 26. Converging and vibrating the structures again in a triple-zeta basis on every atom moved 21 smaller cases' barriers by 1.2 kJ/mol (1.4%) on average, and by at most 4. The forces leave out the grid's response. Adding it, on a finer grid, moved 34 structures' free energies by 0.3 kJ/mol on average (0.4% of a typical barrier), and by at most 3.", "separate_reactants": {"about": "The zero of every level is the cluster alone at 1 mol/L, and the etchant together with its waters at 1 mol/L, each in the continuum.", "cluster": {"centre": "Si6", "centre's_charge": 1.95, "centre's_neighbours": [{"atoms": "Si6–O5", "group": "O(Si), which leaves", "length_ang": 1.632, "bond_order": 0.72, "charge": -1.03, "hydrogen_bonds_accepted": 0}, {"atoms": "Si6–O7", "group": "OH", "length_ang": 1.635, "bond_order": 0.75, "charge": -0.92, "hydrogen_bonds_accepted": 0, "angle_from_the_leaving_atom": 113}, {"atoms": "Si6–O8", "group": "OH", "length_ang": 1.639, "bond_order": 0.76, "charge": -0.94, "hydrogen_bonds_accepted": 0, "angle_from_the_leaving_atom": 107}, {"atoms": "Si6–O9", "group": "OH", "length_ang": 1.636, "bond_order": 0.75, "charge": -0.92, "hydrogen_bonds_accepted": 0, "angle_from_the_leaving_atom": 111}], "highest_filled_eV": -9.578, "lowest_empty_eV": 0.594}, "etchant_with_its_waters": {"molecules": "F⁻ + 3 H₂O", "highest_filled_eV": -11.043, "imaginary_modes_counted_as_real_per_cm": ["44i"]}}, "mechanism": "associative: the centre takes a new group, and the bond breaks afterwards", "lowest_path_found": [{"point": "the reactants' complex", "molecules": "Si₂H₉N₃O₄ + F⁻ + 3 H₂O", "free_energy_at_25_C_kJ_per_mol": {"ωB97M-V": 15.0, "PBE0-D3(BJ)": 7.7, "r²SCAN-D4": 3.5, "LC-ωPBE-D3(BJ)": 17.7, "ωB97M-V in C-PCM": 14.2}, "energy_without_thermal_terms_by_ωB97M-V_kJ_per_mol": -70.0, "centre": "Si6", "centre's_charge": 1.93, "centre's_neighbours": [{"atoms": "Si6–O5", "group": "O(Si), which leaves", "length_ang": 1.63, "bond_order": 0.71, "charge": -1.02, "hydrogen_bonds_accepted": 0}, {"atoms": "Si6–O7", "group": "OH", "length_ang": 1.624, "bond_order": 0.79, "charge": -0.96, "hydrogen_bonds_accepted": 0, "angle_from_the_leaving_atom": 109}, {"atoms": "Si6–O8", "group": "OH", "length_ang": 1.643, "bond_order": 0.73, "charge": -0.92, "hydrogen_bonds_accepted": 1, "angle_from_the_leaving_atom": 110}, {"atoms": "Si6–O9", "group": "OH", "length_ang": 1.636, "bond_order": 0.75, "charge": -0.91, "hydrogen_bonds_accepted": 0, "angle_from_the_leaving_atom": 111}]}, {"point": "saddle 1", "what": "Between the two ends of its descents, Si6–F10 forms.", "unstable_mode_per_cm": "177i", "that_mode_mostly_changes": ["Si6–F10"], "free_energy_at_25_C_kJ_per_mol": {"ωB97M-V": 45.0, "PBE0-D3(BJ)": 49.4, "r²SCAN-D4": 40.9, "LC-ωPBE-D3(BJ)": 53.1, "ωB97M-V in C-PCM": 50.1}, "energy_without_thermal_terms_by_ωB97M-V_kJ_per_mol": -39.3, "centre": "Si6", "centre's_charge": 1.91, "centre's_neighbours": [{"atoms": "Si6–O5", "group": "O(Si), which leaves", "length_ang": 1.63, "bond_order": 0.7, "charge": -1.01, "hydrogen_bonds_accepted": 0}, {"atoms": "Si6–O7", "group": "OH", "length_ang": 1.657, "bond_order": 0.73, "charge": -0.92, "hydrogen_bonds_accepted": 0, "angle_from_the_leaving_atom": 118}, {"atoms": "Si6–O8", "group": "OH", "length_ang": 1.655, "bond_order": 0.73, "charge": -0.92, "hydrogen_bonds_accepted": 0, "angle_from_the_leaving_atom": 117}, {"atoms": "Si6–O9", "group": "OH", "length_ang": 1.693, "bond_order": 0.63, "charge": -0.91, "hydrogen_bonds_accepted": 1, "angle_from_the_leaving_atom": 98}, {"atoms": "Si6–F10", "group": "F", "length_ang": 2.177, "bond_order": 0.23, "charge": -0.67, "hydrogen_bonds_accepted": 2, "angle_from_the_leaving_atom": 85}]}, {"point": "intermediate 1", "what": "an adduct", "molecules": "Si₂H₉N₃O₄F⁻ + 3 H₂O", "free_energy_at_25_C_kJ_per_mol": {"ωB97M-V": 34.1, "PBE0-D3(BJ)": 34.6, "r²SCAN-D4": 29.1, "LC-ωPBE-D3(BJ)": 40.6, "ωB97M-V in C-PCM": 31.6}, "energy_without_thermal_terms_by_ωB97M-V_kJ_per_mol": -52.5, "centre": "Si6", "centre's_charge": 1.9, "centre's_neighbours": [{"atoms": "Si6–O5", "group": "O(Si), which leaves", "length_ang": 1.712, "bond_order": 0.56, "charge": -1.03, "hydrogen_bonds_accepted": 0}, {"atoms": "Si6–O7", "group": "OH", "length_ang": 1.675, "bond_order": 0.71, "charge": -0.95, "hydrogen_bonds_accepted": 0, "angle_from_the_leaving_atom": 95}, {"atoms": "Si6–O8", "group": "OH", "length_ang": 1.697, "bond_order": 0.66, "charge": -0.89, "hydrogen_bonds_accepted": 1, "angle_from_the_leaving_atom": 91}, {"atoms": "Si6–O9", "group": "OH", "length_ang": 1.697, "bond_order": 0.65, "charge": -0.89, "hydrogen_bonds_accepted": 1, "angle_from_the_leaving_atom": 91}, {"atoms": "Si6–F10", "group": "F", "length_ang": 1.768, "bond_order": 0.45, "charge": -0.68, "hydrogen_bonds_accepted": 0, "angle_from_the_leaving_atom": 177}]}, {"point": "saddle 2", "what": "Between the two ends of its descents, Si6–O5 breaks.", "unstable_mode_per_cm": "169i", "that_mode_mostly_changes": ["O5–Si6"], "free_energy_at_25_C_kJ_per_mol": {"ωB97M-V": 59.2, "PBE0-D3(BJ)": 58.3, "r²SCAN-D4": 49.2, "LC-ωPBE-D3(BJ)": 67.3, "ωB97M-V in C-PCM": 58.5}, "energy_without_thermal_terms_by_ωB97M-V_kJ_per_mol": -23.2, "centre": "Si6", "centre's_charge": 1.92, "centre's_neighbours": [{"atoms": "Si6–O5", "group": "O(Si), which leaves", "length_ang": 2.292, "bond_order": 0.23, "charge": -1.03, "hydrogen_bonds_accepted": 2}, {"atoms": "Si6–O7", "group": "OH", "length_ang": 1.649, "bond_order": 0.74, "charge": -0.92, "hydrogen_bonds_accepted": 0, "angle_from_the_leaving_atom": 83}, {"atoms": "Si6–O8", "group": "OH", "length_ang": 1.649, "bond_order": 0.74, "charge": -0.94, "hydrogen_bonds_accepted": 0, "angle_from_the_leaving_atom": 84}, {"atoms": "Si6–O9", "group": "OH", "length_ang": 1.642, "bond_order": 0.76, "charge": -0.94, "hydrogen_bonds_accepted": 0, "angle_from_the_leaving_atom": 87}, {"atoms": "Si6–F10", "group": "F", "length_ang": 1.661, "bond_order": 0.54, "charge": -0.64, "hydrogen_bonds_accepted": 0, "angle_from_the_leaving_atom": 175}]}, {"point": "the products' complex", "molecules": "SiH₇N₃O + SiH₂O₃F⁻ + 3 H₂O", "free_energy_at_25_C_kJ_per_mol": {"ωB97M-V": 31.9, "PBE0-D3(BJ)": 22.8, "r²SCAN-D4": 15.2, "LC-ωPBE-D3(BJ)": 39.4, "ωB97M-V in C-PCM": 28.5}, "energy_without_thermal_terms_by_ωB97M-V_kJ_per_mol": -53.1, "centre": "Si6", "centre's_charge": 1.92, "centre's_neighbours": [{"atoms": "Si6–O5", "group": "OH(Si), which leaves", "length_ang": 3.578, "bond_order": 0, "charge": -0.93, "hydrogen_bonds_accepted": 1}, {"atoms": "Si6–O7", "group": "OH", "length_ang": 1.646, "bond_order": 0.73, "charge": -0.96, "hydrogen_bonds_accepted": 0}, {"atoms": "Si6–O8", "group": "O", "length_ang": 1.584, "bond_order": 0.95, "charge": -1.09, "hydrogen_bonds_accepted": 2}, {"atoms": "Si6–O9", "group": "OH", "length_ang": 1.643, "bond_order": 0.74, "charge": -0.96, "hydrogen_bonds_accepted": 0}, {"atoms": "Si6–F10", "group": "F", "length_ang": 1.632, "bond_order": 0.58, "charge": -0.61, "hydrogen_bonds_accepted": 0}]}], "barrier": {"at_25_C_kJ_per_mol": {"ωB97M-V": 59.2, "PBE0-D3(BJ)": 58.3, "r²SCAN-D4": 49.2, "LC-ωPBE-D3(BJ)": 67.3, "ωB97M-V in C-PCM": 58.5}, "range_over_the_methods_kJ_per_mol": 18.1, "that_range_as_percent_of_ωB97M-V's_barrier": 31, "by_ωB97M-V_it_runs": "from the separate reactants to saddle 2", "its_parts_by_ωB97M-V_kJ_per_mol": {"energy_in_a_vacuum": -77.9, "the_continuum": 54.7, "zero_point_energy": 18.2, "thermal_enthalpy": -7.2, "minus_T_times_entropy": 71.4}, "the_same_rise_by_the_structures'_B3LYP-D4_kJ_per_mol": 64.7}, "rates": [{"celsius": 25, "barrier_by_ωB97M-V_kJ_per_mol": 59.2, "log10_of_the_rate_per_second_with_1_mol_per_L_of_etchant": {"ωB97M-V": 2.4, "PBE0-D3(BJ)": 2.6, "r²SCAN-D4": 4.2, "LC-ωPBE-D3(BJ)": 1.0, "ωB97M-V in C-PCM": 2.6}, "log10_of_the_dilute_rate_constant_from_the_separate_reactants_by_ωB97M-V_L_per_mol_s": 2.4}, {"celsius": 80, "barrier_by_ωB97M-V_kJ_per_mol": 71.9, "log10_of_the_rate_per_second_with_1_mol_per_L_of_etchant": {"ωB97M-V": 2.2, "PBE0-D3(BJ)": 2.4, "r²SCAN-D4": 3.7, "LC-ωPBE-D3(BJ)": 1.0, "ωB97M-V in C-PCM": 2.3}}], "net_reaction": {"about": "That bond's reaction with the neutral reagent, between separate molecules in the continuum with no explicit water, each at 1 mol/L but for water, which is pure. Against eight measured equilibria, ωB97M-V's net reactions are 28 kJ/mol (109%) too favourable for the four in which HF replaces a borate's OH, and 6 (47%) off on average for the rest. Against the NBS tables (Wagman et al., J. Phys. Chem. Ref. Data 11, Suppl. 2, 1982), ωB97M-V in SMD hydrates a lone HF 14 kJ/mol (43%) too weakly, and a water 4 kJ/mol (16%) too strongly, which by itself makes the side with HF too high.", "smiles": "F + N[Si](N)(N)O[Si](O)(O)O >> N[Si](N)(N)O + O[Si](O)(O)F", "free_energy_at_25_C_kJ_per_mol": {"ωB97M-V": -28.2, "PBE0-D3(BJ)": -23.2, "r²SCAN-D4": -28.6, "LC-ωPBE-D3(BJ)": -23.5, "CCSD(T)": -28.8, "ωB97M-V in C-PCM": -26.4}, "energy_without_thermal_terms_by_ωB97M-V_kJ_per_mol": -11.2}, "starts_in_the_search": 9790, "series": ["Si(OH)₃ bound to another Si through O, in which what changes is the group that leaves", "Si(OH)₃–OSi(NH₂)₃ with each etchant"], "structures_ang": {"the separate cluster": ["N -0.229 -0.606 -2.475", "Si -0.112 0.302 -1.038", "N 0.829 1.681 -1.358", "N -1.522 0.916 -0.222", "O 0.503 -0.795 0.056", "Si 0.556 -0.918 1.683", "O 2.072 -0.787 2.280", "O -0.428 0.244 2.290", "O 0.147 -2.424 2.173", "H -0.582 -0.177 -3.327", "H -0.462 -1.596 -2.439", "H 1.677 1.617 -1.917", "H 0.871 2.460 -0.706", "H -1.877 1.817 -0.541", "H -2.312 0.276 -0.131", "H 2.533 0.060 2.184", "H -0.942 0.701 1.571", "H -0.721 -2.770 1.918"], "the reactants' complex": ["N 0.759 0.879 -1.540", "Si 0.150 1.367 -0.007", "N -1.244 2.333 -0.331", "N 1.504 1.960 0.877", "O -0.410 0.150 0.937", "Si -1.192 -1.270 1.106", "O -0.204 -2.332 1.837", "O -1.723 -1.783 -0.362", "O -2.567 -1.090 1.975", "F 1.930 -2.555 0.527", "O 0.619 -1.998 -1.679", "O 3.347 -0.335 0.880", "O -2.974 0.449 -1.723", "H 1.757 0.979 -1.721", "H 0.225 1.117 -2.375", "H -1.838 2.574 0.463", "H -1.116 3.161 -0.913", "H 2.022 2.745 0.481", "H 1.382 2.111 1.879", "H 0.694 -2.458 1.373", "H -0.963 -1.970 -0.980", "H -2.500 -0.805 2.898", "H 0.716 -1.015 -1.710", "H 1.183 -2.266 -0.903", "H 2.786 -1.141 0.750", "H 2.725 0.427 0.881", "H -2.424 1.147 -1.294", "H -2.642 -0.381 -1.326"], "saddle 1": ["N 0.010 1.758 -1.166", "Si 0.751 0.206 -1.065", "N 0.173 -0.714 -2.402", "N 2.479 0.246 -1.005", "O 0.311 -0.465 0.353", "Si -0.387 -0.427 1.825", "O -1.303 0.896 2.219", "O -0.712 -1.888 2.533", "O 0.993 -0.031 2.723", "F -2.214 -0.952 0.765", "O 2.886 1.615 1.499", "O -2.794 0.979 -0.998", "O -1.540 -2.710 -1.131", "H 0.111 2.269 -2.043", "H 0.151 2.402 -0.387", "H 0.854 -1.134 -3.032", "H -0.621 -0.360 -2.935", "H 2.959 0.658 -1.806", "H 2.950 -0.627 -0.759", "H -2.190 0.860 1.830", "H -1.526 -2.278 2.182", "H 0.859 0.082 3.674", "H 2.835 1.216 0.597", "H 2.237 1.082 2.011", "H -1.883 1.343 -1.099", "H -2.661 0.235 -0.365", "H -0.896 -2.146 -1.617", "H -1.832 -2.112 -0.401"], "intermediate 1": ["N 0.455 2.407 -0.330", "Si -0.512 0.980 -0.518", "N -0.692 0.598 -2.206", "N -2.076 1.237 0.188", "O 0.198 -0.251 0.201", "Si 0.927 -1.610 0.942", "O -0.086 -2.733 0.224", "O 0.568 -0.988 2.479", "O 2.414 -1.243 0.212", "F 1.724 -2.964 1.753", "O -1.840 -1.927 -1.845", "O 3.074 1.284 -0.694", "O -1.400 0.892 2.957", "H 0.538 2.790 0.613", "H 0.272 3.176 -0.977", "H 0.169 0.440 -2.732", "H -1.295 1.214 -2.754", "H -2.770 0.500 0.062", "H -2.521 2.138 0.008", "H -1.455 -1.039 -2.092", "H 0.856 -1.571 3.196", "H 3.118 -1.856 0.467", "H -1.647 -2.505 -2.598", "H -0.704 -2.370 -0.445", "H 2.204 1.746 -0.602", "H 2.880 0.373 -0.374", "H -1.704 1.070 2.034", "H -0.695 0.215 2.833"], "saddle 2": ["N 1.252 -1.378 -1.837", "Si 0.292 -1.141 -0.398", "N -1.331 -1.502 -0.896", "N 0.678 -2.101 0.998", "O 0.418 0.415 0.002", "Si -0.235 2.006 -1.514", "O 0.391 3.031 -0.384", "O -1.729 1.333 -1.324", "O 0.776 1.280 -2.585", "F -0.734 3.240 -2.506", "O -1.285 1.123 1.982", "O 2.177 1.638 1.472", "O -1.397 -1.537 2.887", "H 2.265 -1.381 -1.707", "H 1.009 -2.161 -2.445", "H -1.972 -1.891 -0.206", "H -1.489 -1.953 -1.796", "H 1.512 -1.823 1.518", "H 0.710 -3.112 0.858", "H 0.934 2.637 0.324", "H -1.732 0.371 -1.096", "H 1.011 0.328 -2.410", "H -0.666 0.877 1.239", "H -2.087 1.431 1.536", "H 1.837 1.646 2.378", "H 1.561 1.025 0.968", "H -1.486 -0.581 2.675", "H -0.679 -1.821 2.266"], "the products' complex": ["N 1.051 -1.689 -1.050", "Si -0.304 -1.892 0.005", "N -1.683 -1.727 -1.049", "N -0.029 -3.312 0.914", "O -0.498 -0.719 1.139", "Si -1.022 1.955 -1.179", "O 0.499 2.525 -1.448", "O -1.340 1.578 0.325", "O -1.372 0.758 -2.249", "F -1.923 3.216 -1.690", "O 2.331 0.804 -0.438", "O 1.627 0.704 2.275", "O -0.083 2.897 2.233", "H 0.873 -1.538 -2.042", "H 1.848 -2.314 -0.935", "H -2.593 -1.682 -0.587", "H -1.749 -2.401 -1.815", "H -0.573 -3.493 1.755", "H 0.210 -4.183 0.444", "H 1.221 1.939 -1.095", "H -0.863 0.181 0.821", "H -1.530 -0.148 -1.850", "H 1.914 -0.064 -0.676", "H 2.203 0.852 0.538", "H 0.940 0.066 1.981", "H 1.120 1.546 2.352", "H 0.309 3.690 1.838", "H -0.585 2.450 1.482"]}, "run_times": ["search by a learned potential (OrbMol-v2) plus a model of solvation (28 atoms): 782 s on 32 vCPUs (AMD EPYC).", "convergence of saddles, with the descents to their ends, by B3LYP-D4 in C-PCM water, in PySCF, 2 runs (28 atoms): 822 to 844 s each on 8 vCPUs (AMD EPYC).", "relaxation of the lowest candidates by B3LYP-D4 in C-PCM water, in PySCF, 4 runs (18 to 28 atoms): 226 to 497 s each on 8 vCPUs (Intel Xeon).", "vibrations by B3LYP-D4 in C-PCM water, in PySCF, 5 runs (28 atoms): 476 to 717 s each on 32 vCPUs (AMD EPYC, Intel Xeon).", "search by a learned potential (OrbMol-v2) plus a model of solvation, 3 runs (10 to 18 atoms): 99 to 170 s each on 16 vCPUs (AMD EPYC, Intel Xeon).", "vibrations by B3LYP-D4 in C-PCM water, in PySCF (18 atoms): 260 s on 16 vCPUs (Intel Xeon).", "relaxation of the lowest candidates by B3LYP-D4 in C-PCM water, in PySCF, 4 runs (2 to 12 atoms): 12 to 149 s each on 4 vCPUs (AMD EPYC, Intel Xeon).", "vibrations by B3LYP-D4 in C-PCM water, in PySCF, 4 runs (2 to 12 atoms): 7 to 191 s each on 4 vCPUs (AMD EPYC, Intel Xeon).", "search by a learned potential (OrbMol-v2) plus a model of solvation, 2 runs (2 to 8 atoms): 11 to 142 s each on 4 vCPUs (AMD EPYC).", "def2-TZVPD single points in PySCF, in four functionals in SMD water, and in ωB97M-V also in C-PCM and a vacuum, 5 runs (28 atoms): 652 to 728 s each on 8 vCPUs (AMD EPYC, Intel Xeon).", "def2-TZVPD single points in PySCF, in four functionals in SMD water, and in ωB97M-V also in C-PCM and a vacuum, 5 runs (2 to 18 atoms): 11 to 283 s each on 4 vCPUs (AMD EPYC, Intel Xeon)."]}